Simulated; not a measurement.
{"material": "amorphous Sc₁O₁.₀₉N₀.₂₇ on GaAs", "family": "amorphous insulators on silicon, germanium and other cubic channels", "design": {"channel": "GaAs", "host": "Sc", "guest": null, "share": 0.1, "nitrogen": 0.2}, "what": "one periodic stack of amorphous Sc₁O₁.₀₉N₀.₂₇ and GaAs(001), with two interfaces", "formula": "Ga48Sc58As40N18O72", "method": "A stack is periodic, with two abrupt interfaces on GaAs(001), and has no native oxide, interlayer, hydrogen or fixed charge. Both of the channel's faces end in Ga. The insulator has just enough extra anions to take the electrons of the faces' cut bonds. The insulator was melted and quenched between the faces by the learned potential PET-MAD, with every mass set to 25 u, under restraints that keep the channel whole, its back bonds free of anions, the anions apart and the film unpolarised. Then r²SCAN relaxed it for up to about eight steps at one k-point, with the channel's inner planes held, and lined up the two sides by the potentials at their atoms. The insulator's edges are medians over 6 cells of the glass alone, which PET-MAD quenched and r²SCAN relaxed. They are from PBE0 with 1/ε∞ of exact exchange, in one snapshot of PET-MAD's zero-point and 300 K vibrations. The channel's edges are HSE06's at r²SCAN's lattice, with the valence edge raised as spin–orbit coupling raises r²SCAN's. The code is our DFT code, but for the channel's lattice and spin–orbit shift and the glass's ε∞, which are VASP's.", "check_against_measurements": {"summary": "This method failed its check, against internal photoemission from one group on 12 channels and photoemission from seven groups on silicon. Between channels, a change in the insulator's conduction edge over the channel's valence edge was 0.68 eV off (root mean square), where 0.5 was allowed and predicting no change gives 0.70. A change of insulator was 0.69 eV off for electrons, against 0.64, and 0.87 for holes, against 0.92. Without silica, both were about twice as far off as predicting no change. Against internal photoemission, the conduction edges of insulators other than silica lay 0.5 eV too low on silicon, on average, and 0.5 eV too high on germanium. Barriers for holes were 0.7 eV too high on average, and Al₂O₃'s and HfO₂'s on silicon 0.9 to 2.3 eV too high. Nine of the alloy channels weren't compared, SiGe among them. The channel's gap, which the barrier for electrons subtracts, is unchecked, as are the density, the permittivity and the bonds.", "properties": {}}, "caveats": ["The potential feels no long-range field, and it sets where the ions near the interface end up, and so the interface's dipole. Melting eight pairs again in r²SCAN moved their mean barriers by up to 0.7 eV, and the standard errors leave that out.", "A stack has a gap if r²SCAN gives it over 0.3 eV at its one k-point. The others are averaged in, and the mean is unsound if they are the majority.", "By our own rule, a cell is partly crystallised if its cations' strongest Bragg peak is over half a perfect crystal's. Glassy ones have 0.15 to 0.4 of it, and some lie between.", "The hybrid's gaps of these glasses can miss those of real films by about 2 eV either way. Silica's is 9.9 eV against a measured 8.9 (Afanas'ev and Stesmans, 2000)."], "this_stack": {"electron_barrier_ev": 1.339, "hole_barrier_ev": 1.689, "r2scan_gap_at_one_k_point_ev": 1.665}, "mean_of_all_stacks": {"electron_barrier_ev": 1.56, "hole_barrier_ev": 1.468, "percent_with_a_gap": 100.0}, "partly_crystallised": false, "strongest_bragg_peak_of_the_cations": 0.323, "mean_atom_of_the_channel_faces": {"bonds_to_insulator_anions": 1.875, "bonds_to_insulator_cations": 0.25, "bonds_along_the_face": 0.0, "share_with_under_four_bonds": 0.25}, "largest_force_left_ev_angstrom": 0.079, "quench_ps": 13.8, "structure_from_learned_potential": {"lattice_angstrom": [[11.336, 0.0, 0.0], [0.0, 11.336, 0.0], [0.0, 0.0, 31.021]], "sites_fractional": [["Ga", 0.9787, 0.9927, 0.4597], ["Ga", 0.2163, 0.2127, 0.4529], ["Ga", 0.0215, 0.5026, 0.4654], ["Ga", 0.1913, 0.7676, 0.466], ["Ga", 0.5412, 0.9827, 0.4831], ["Ga", 0.7218, 0.2424, 0.4563], ["Ga", 0.48, 0.4736, 0.4354], ["Ga", 0.7995, 0.7802, 0.4677], ["As", 0.1254, 0.3747, 0.413], ["As", 0.3821, 0.1118, 0.4158], ["As", 0.1089, 0.8804, 0.4088], ["As", 0.3654, 0.6414, 0.4143], ["As", 0.6281, 0.3653, 0.402], ["As", 0.8655, 0.1284, 0.4138], ["As", 0.6348, 0.875, 0.4209], ["As", 0.8856, 0.6255, 0.4174], ["Ga", 0.9969, 0.2503, 0.3668], ["Ga", 0.2524, 0.0013, 0.3664], ["Ga", 0.9959, 0.7438, 0.3652], ["Ga", 0.2514, 0.5017, 0.3662], ["Ga", 0.4865, 0.2382, 0.3635], ["Ga", 0.7456, 0.9988, 0.368], ["Ga", 0.5056, 0.7557, 0.3689], ["Ga", 0.7596, 0.5083, 0.3659], ["As", 0.125, 0.125, 0.3198], ["As", 0.375, 0.375, 0.3198], ["As", 0.125, 0.625, 0.3198], ["As", 0.375, 0.875, 0.3198], ["As", 0.625, 0.125, 0.3198], ["As", 0.875, 0.375, 0.3198], ["As", 0.625, 0.625, 0.3198], ["As", 0.875, 0.875, 0.3198], ["Ga", 0.0, 0.0, 0.2741], ["Ga", 0.25, 0.25, 0.2741], ["Ga", 0.0, 0.5, 0.2741], ["Ga", 0.25, 0.75, 0.2741], ["Ga", 0.5, 0.0, 0.2741], ["Ga", 0.75, 0.25, 0.2741], ["Ga", 0.5, 0.5, 0.2741], ["Ga", 0.75, 0.75, 0.2741], ["As", 0.125, 0.375, 0.2284], ["As", 0.375, 0.125, 0.2284], ["As", 0.125, 0.875, 0.2284], ["As", 0.375, 0.625, 0.2284], ["As", 0.625, 0.375, 0.2284], ["As", 0.875, 0.125, 0.2284], ["As", 0.625, 0.875, 0.2284], ["As", 0.875, 0.625, 0.2284], ["Ga", 0.0, 0.25, 0.1827], ["Ga", 0.25, 0.0, 0.1827], ["Ga", 0.0, 0.75, 0.1827], ["Ga", 0.25, 0.5, 0.1827], ["Ga", 0.5, 0.25, 0.1827], ["Ga", 0.75, 0.0, 0.1827], ["Ga", 0.5, 0.75, 0.1827], ["Ga", 0.75, 0.5, 0.1827], ["As", 0.125, 0.125, 0.137], ["As", 0.375, 0.375, 0.137], ["As", 0.125, 0.625, 0.137], ["As", 0.375, 0.875, 0.137], ["As", 0.625, 0.125, 0.137], ["As", 0.875, 0.375, 0.137], ["As", 0.625, 0.625, 0.137], ["As", 0.875, 0.875, 0.137], ["Ga", 0.9967, 0.0018, 0.0886], ["Ga", 0.2475, 0.2512, 0.0904], ["Ga", 0.9996, 0.4977, 0.09], ["Ga", 0.2428, 0.7579, 0.0891], ["Ga", 0.4975, 0.0051, 0.0918], ["Ga", 0.7484, 0.2518, 0.0918], ["Ga", 0.503, 0.5043, 0.0919], ["Ga", 0.7553, 0.7456, 0.09], ["As", 0.1212, 0.3704, 0.0436], ["As", 0.3767, 0.1295, 0.0431], ["As", 0.1127, 0.8732, 0.0373], ["As", 0.3761, 0.6302, 0.0453], ["As", 0.6281, 0.3825, 0.0464], ["As", 0.883, 0.1452, 0.0432], ["As", 0.628, 0.883, 0.044], ["As", 0.878, 0.6206, 0.0426], ["Ga", 0.9939, 0.282, 0.9829], ["Ga", 0.2284, 0.0244, 0.9988], ["Ga", 0.0213, 0.6951, 0.9874], ["Ga", 0.2471, 0.5, 0.9995], ["Ga", 0.4712, 0.2962, 0.0016], ["Ga", 0.7377, 0.0367, 0.0052], ["Ga", 0.464, 0.7947, 0.0067], ["Ga", 0.7727, 0.4767, 0.9945], ["N", 0.014, 0.3362, 0.7775], ["Sc", 0.8356, 0.8412, 0.6431], ["Sc", 0.6981, 0.946, 0.9038], ["O", 0.9488, 0.1579, 0.9433], ["Sc", 0.1454, 0.8541, 0.6226], ["Sc", 0.0645, 0.083, 0.8997], ["Sc", 0.5339, 0.831, 0.6657], ["N", 0.9084, 0.5714, 0.584], ["N", 0.9079, 0.0692, 0.7682], ["N", 0.2801, 0.2342, 0.6403], ["N", 0.8919, 0.4057, 0.9613], ["N", 0.223, 0.0873, 0.9445], ["Sc", 0.6356, 0.079, 0.644], ["O", 0.4976, 0.4039, 0.7283], ["O", 0.4819, 0.9961, 0.6393], ["O", 0.7455, 0.7846, 0.5904], ["Sc", 0.5703, 0.4009, 0.5986], ["Sc", 0.3928, 0.8543, 0.5507], ["Sc", 0.2889, 0.5431, 0.8513], ["O", 0.1993, 0.9611, 0.6774], ["O", 0.5079, 0.4233, 0.8829], ["Sc", 0.9315, 0.7435, 0.7293], ["Sc", 0.0277, 0.5041, 0.9247], ["Sc", 0.3157, 0.0556, 0.6408], ["O", 0.6595, 0.7796, 0.9158], ["O", 0.1833, 0.5568, 0.7924], ["Sc", 0.7143, 0.2037, 0.5474], ["Sc", 0.5686, 0.2606, 0.8932], ["Sc", 0.3589, 0.0113, 0.7465], ["Sc", 0.1038, 0.3118, 0.6529], ["O", 0.4287, 0.1655, 0.7198], ["N", 0.9842, 0.4213, 0.5153], ["O", 0.7549, 0.9949, 0.8441], ["O", 0.7661, 0.6702, 0.513], ["O", 0.6527, 0.0773, 0.7712], ["O", 0.7503, 0.3406, 0.5884], ["Sc", 0.4522, 0.7382, 0.7584], ["O", 0.2864, 0.321, 0.7866], ["O", 0.4897, 0.7547, 0.6056], ["Sc", 0.2162, 0.0362, 0.5282], ["O", 0.1991, 0.4074, 0.7114], ["O", 0.4118, 0.1754, 0.8943], ["Sc", 0.7767, 0.9915, 0.7289], ["Sc", 0.0603, 0.5011, 0.7501], ["O", 0.1645, 0.6534, 0.8776], ["O", 0.5652, 0.6842, 0.7093], ["O", 0.4052, 0.4034, 0.4803], ["O", 0.379, 0.8577, 0.9622], ["N", 0.2327, 0.6979, 0.6217], ["Sc", 0.0119, 0.7523, 0.8777], ["Sc", 0.5063, 0.4865, 0.9403], ["O", 0.8458, 0.6883, 0.6763], ["O", 0.4049, 0.0351, 0.5149], ["Sc", 0.5706, 0.2326, 0.7582], ["Sc", 0.3727, 0.6141, 0.597], ["Sc", 0.3512, 0.2147, 0.832], ["O", 0.921, 0.3566, 0.6773], ["Sc", 0.0322, 0.239, 0.5301], ["Sc", 0.4432, 0.2221, 0.5061], ["O", 0.0545, 0.85, 0.7723], ["O", 0.1477, 0.6177, 0.4862], ["O", 0.8561, 0.7491, 0.8475], ["Sc", 0.7395, 0.6938, 0.8028], ["O", 0.0816, 0.4881, 0.6396], ["Sc", 0.0718, 0.4916, 0.5713], ["Sc", 0.5612, 0.4753, 0.8237], ["Sc", 0.2683, 0.2772, 0.9271], ["O", 0.961, 0.1912, 0.8579], ["Sc", 0.5753, 0.9734, 0.8156], ["N", 0.0813, 0.6538, 0.7132], ["O", 0.2515, 0.3744, 0.8685], ["N", 0.939, 0.6819, 0.9328], ["O", 0.2708, 0.9584, 0.5883], ["Sc", 0.9031, 0.2332, 0.7315], ["O", 0.398, 0.6717, 0.5339], ["O", 0.405, 0.6356, 0.9047], ["O", 0.5829, 0.2602, 0.6501], ["O", 0.9262, 0.9105, 0.6967], ["O", 0.4611, 0.8872, 0.7215], ["O", 0.1017, 0.3324, 0.9321], ["O", 0.6859, 0.0536, 0.9515], ["Sc", 0.2682, 0.73, 0.9252], ["O", 0.0611, 0.1785, 0.7014], ["O", 0.3223, 0.6395, 0.7252], ["O", 0.7279, 0.3427, 0.5023], ["O", 0.4178, 0.0576, 0.8058], ["O", 0.5563, 0.8612, 0.5237], ["O", 0.2889, 0.8773, 0.8804], ["O", 0.5725, 0.3116, 0.9532], ["Sc", 0.0631, 0.0023, 0.7242], ["O", 0.4153, 0.4545, 0.6303], ["Sc", 0.8928, 0.7387, 0.5578], ["O", 0.2608, 0.4869, 0.5603], ["O", 0.5229, 0.2869, 0.8157], ["O", 0.8742, 0.1601, 0.5272], ["Sc", 0.1669, 0.2488, 0.7492], ["O", 0.6207, 0.5374, 0.5637], ["O", 0.7664, 0.2936, 0.7748], ["O", 0.3034, 0.8453, 0.7831], ["N", 0.1603, 0.6121, 0.9664], ["O", 0.7979, 0.8313, 0.7663], ["O", 0.1941, 0.0695, 0.7653], ["O", 0.9083, 0.5872, 0.7726], ["Sc", 0.1879, 0.7222, 0.762], ["Sc", 0.0785, 0.3226, 0.8428], ["Sc", 0.7678, 0.6449, 0.9093], ["Sc", 0.9112, 0.0043, 0.5599], ["O", 0.0962, 0.3146, 0.5861], ["Sc", 0.2023, 0.5894, 0.6726], ["O", 0.5339, 0.9428, 0.8794], ["O", 0.7479, 0.0762, 0.5947], ["O", 0.2414, 0.8608, 0.5099], ["O", 0.1972, 0.1307, 0.8539], ["O", 0.0703, 0.0776, 0.5609], ["Sc", 0.3038, 0.318, 0.5812], ["N", 0.9026, 0.8875, 0.5002], ["O", 0.7673, 0.1536, 0.6916], ["Sc", 0.1991, 0.9569, 0.8267], ["Sc", 0.899, 0.5386, 0.6485], ["O", 0.1012, 0.106, 0.477], ["O", 0.7312, 0.2501, 0.8698], ["O", 0.2541, 0.2279, 0.5169], ["N", 0.0407, 0.9282, 0.8624], ["Sc", 0.6288, 0.5271, 0.7153], ["Sc", 0.806, 0.1563, 0.8177], ["Sc", 0.3115, 0.5465, 0.5038], ["N", 0.973, 0.8612, 0.5995], ["Sc", 0.7945, 0.4799, 0.54], ["Sc", 0.873, 0.29, 0.9047], ["Sc", 0.7646, 0.304, 0.652], ["O", 0.6152, 0.1373, 0.4904], ["O", 0.6721, 0.5516, 0.9536], ["Sc", 0.8565, 0.4368, 0.8033], ["O", 0.6886, 0.5274, 0.7787], ["O", 0.7173, 0.4708, 0.6642], ["N", 0.3577, 0.3954, 0.9709], ["Sc", 0.5283, 0.7423, 0.8717], ["N", 0.9452, 0.4376, 0.8648], ["O", 0.5733, 0.7953, 0.8083], ["O", 0.6528, 0.6126, 0.8571], ["Sc", 0.9138, 0.9167, 0.8117], ["Sc", 0.4207, 0.3049, 0.6746], ["N", 0.4235, 0.5747, 0.8064], ["Sc", 0.6192, 0.7135, 0.5555], ["O", 0.6882, 0.9223, 0.6731], ["Sc", 0.3396, 0.4788, 0.7575], ["Sc", 0.3689, 0.9992, 0.9138], ["N", 0.4804, 0.278, 0.5634]]}, "structure_after_r2scan": {"lattice_angstrom": [[11.336, 0.0, 0.0], [0.0, 11.336, 0.0], [0.0, 0.0, 31.021]], "sites_fractional": [["Ga", 0.9794, 0.9886, 0.4599], ["Ga", 0.2177, 0.2082, 0.453], ["Ga", 0.0236, 0.498, 0.4658], ["Ga", 0.2, 0.7586, 0.4635], ["Ga", 0.5434, 0.9778, 0.4836], ["Ga", 0.7206, 0.2388, 0.4557], ["Ga", 0.4791, 0.4716, 0.4362], ["Ga", 0.8027, 0.7748, 0.4682], ["As", 0.1264, 0.371, 0.4131], ["As", 0.381, 0.1087, 0.4149], ["As", 0.1096, 0.877, 0.409], ["As", 0.3668, 0.6411, 0.414], ["As", 0.627, 0.3644, 0.4021], ["As", 0.8664, 0.126, 0.4142], ["As", 0.6381, 0.872, 0.4212], ["As", 0.8873, 0.6221, 0.4176], ["Ga", 0.9963, 0.2487, 0.367], ["Ga", 0.2502, 0.9993, 0.3665], ["Ga", 0.9953, 0.7427, 0.3653], ["Ga", 0.2507, 0.5003, 0.3666], ["Ga", 0.4852, 0.2371, 0.3637], ["Ga", 0.7458, 0.9977, 0.3681], ["Ga", 0.5073, 0.7567, 0.3691], ["Ga", 0.759, 0.508, 0.3663], ["As", 0.125, 0.125, 0.3198], ["As", 0.375, 0.375, 0.3198], ["As", 0.125, 0.625, 0.3198], ["As", 0.375, 0.875, 0.3198], ["As", 0.625, 0.125, 0.3198], ["As", 0.875, 0.375, 0.3198], ["As", 0.625, 0.625, 0.3198], ["As", 0.875, 0.875, 0.3198], ["Ga", 0.0, 0.0, 0.2741], ["Ga", 0.25, 0.25, 0.2741], ["Ga", 0.0, 0.5, 0.2741], ["Ga", 0.25, 0.75, 0.2741], ["Ga", 0.5, 0.0, 0.2741], ["Ga", 0.75, 0.25, 0.2741], ["Ga", 0.5, 0.5, 0.2741], ["Ga", 0.75, 0.75, 0.2741], ["As", 0.125, 0.375, 0.2284], ["As", 0.375, 0.125, 0.2284], ["As", 0.125, 0.875, 0.2284], ["As", 0.375, 0.625, 0.2284], ["As", 0.625, 0.375, 0.2284], ["As", 0.875, 0.125, 0.2284], ["As", 0.625, 0.875, 0.2284], ["As", 0.875, 0.625, 0.2284], ["Ga", 0.0, 0.25, 0.1827], ["Ga", 0.25, 0.0, 0.1827], ["Ga", 0.0, 0.75, 0.1827], ["Ga", 0.25, 0.5, 0.1827], ["Ga", 0.5, 0.25, 0.1827], ["Ga", 0.75, 0.0, 0.1827], ["Ga", 0.5, 0.75, 0.1827], ["Ga", 0.75, 0.5, 0.1827], ["As", 0.125, 0.125, 0.137], ["As", 0.375, 0.375, 0.137], ["As", 0.125, 0.625, 0.137], ["As", 0.375, 0.875, 0.137], ["As", 0.625, 0.125, 0.137], ["As", 0.875, 0.375, 0.137], ["As", 0.625, 0.625, 0.137], ["As", 0.875, 0.875, 0.137], ["Ga", 0.9984, 0.9991, 0.0884], ["Ga", 0.2496, 0.2492, 0.0902], ["Ga", 0.0004, 0.4965, 0.0898], ["Ga", 0.2434, 0.7566, 0.0891], ["Ga", 0.4985, 0.0034, 0.0916], ["Ga", 0.7503, 0.2498, 0.0918], ["Ga", 0.5043, 0.5028, 0.0919], ["Ga", 0.7566, 0.7437, 0.0898], ["As", 0.1219, 0.3674, 0.0438], ["As", 0.379, 0.1273, 0.0424], ["As", 0.113, 0.8684, 0.0369], ["As", 0.3756, 0.626, 0.0458], ["As", 0.6298, 0.3802, 0.0467], ["As", 0.8848, 0.1424, 0.0431], ["As", 0.6281, 0.8802, 0.0442], ["As", 0.8781, 0.6175, 0.0418], ["Ga", 0.9948, 0.2741, 0.9832], ["Ga", 0.232, 0.0178, 0.9989], ["Ga", 0.0245, 0.688, 0.987], ["Ga", 0.2505, 0.4947, 0.9998], ["Ga", 0.4758, 0.2932, 0.0014], ["Ga", 0.736, 0.0358, 0.0056], ["Ga", 0.4641, 0.7898, 0.0071], ["Ga", 0.7727, 0.4712, 0.9942], ["N", 0.0144, 0.3257, 0.7775], ["Sc", 0.8375, 0.8295, 0.6438], ["Sc", 0.6971, 0.9405, 0.9044], ["O", 0.9516, 0.1502, 0.9434], ["Sc", 0.148, 0.8443, 0.6228], ["Sc", 0.0666, 0.073, 0.8998], ["Sc", 0.5345, 0.8217, 0.6659], ["N", 0.9095, 0.5632, 0.5846], ["N", 0.9089, 0.0585, 0.7682], ["N", 0.2815, 0.2248, 0.6407], ["N", 0.8918, 0.3977, 0.9614], ["N", 0.2241, 0.0799, 0.9444], ["Sc", 0.6369, 0.0692, 0.6443], ["O", 0.4987, 0.3965, 0.7283], ["O", 0.4818, 0.9874, 0.6405], ["O", 0.7476, 0.7765, 0.5907], ["Sc", 0.5723, 0.3933, 0.5991], ["Sc", 0.3947, 0.8442, 0.5501], ["Sc", 0.2895, 0.5319, 0.8514], ["O", 0.1998, 0.9513, 0.6766], ["O", 0.5066, 0.4144, 0.8824], ["Sc", 0.9326, 0.7331, 0.7298], ["Sc", 0.0292, 0.4923, 0.9254], ["Sc", 0.3158, 0.0452, 0.6398], ["O", 0.6627, 0.7732, 0.9153], ["O", 0.1845, 0.546, 0.7931], ["Sc", 0.7193, 0.1972, 0.5465], ["Sc", 0.5698, 0.2529, 0.8932], ["Sc", 0.3618, 0.0029, 0.7468], ["Sc", 0.1038, 0.3012, 0.653], ["O", 0.4335, 0.1576, 0.7212], ["N", 0.9872, 0.4141, 0.5153], ["O", 0.7553, 0.9854, 0.8447], ["O", 0.768, 0.6635, 0.5127], ["O", 0.6538, 0.067, 0.772], ["O", 0.7519, 0.3341, 0.5876], ["Sc", 0.4525, 0.7285, 0.7584], ["O", 0.2849, 0.3111, 0.7876], ["O", 0.4903, 0.7484, 0.6048], ["Sc", 0.2196, 0.0265, 0.5271], ["O", 0.2009, 0.3969, 0.7119], ["O", 0.4133, 0.1675, 0.895], ["Sc", 0.7765, 0.9801, 0.7292], ["Sc", 0.0607, 0.491, 0.7508], ["O", 0.1694, 0.6461, 0.8774], ["O", 0.5646, 0.6745, 0.7087], ["O", 0.4017, 0.3965, 0.4793], ["O", 0.3771, 0.8539, 0.9634], ["N", 0.2357, 0.6885, 0.6231], ["Sc", 0.0151, 0.7402, 0.8769], ["Sc", 0.5075, 0.4812, 0.9394], ["O", 0.8463, 0.6769, 0.6771], ["O", 0.4074, 0.0303, 0.5146], ["Sc", 0.5775, 0.2248, 0.7578], ["Sc", 0.3739, 0.6052, 0.5971], ["Sc", 0.3534, 0.2041, 0.8324], ["O", 0.922, 0.3434, 0.6766], ["Sc", 0.0367, 0.2307, 0.5295], ["Sc", 0.4443, 0.2173, 0.5058], ["O", 0.0555, 0.84, 0.7727], ["O", 0.149, 0.6116, 0.485], ["O", 0.859, 0.7373, 0.8471], ["Sc", 0.7401, 0.6834, 0.8031], ["O", 0.0828, 0.4779, 0.6405], ["Sc", 0.0727, 0.481, 0.572], ["Sc", 0.5627, 0.4651, 0.8235], ["Sc", 0.2714, 0.2692, 0.928], ["O", 0.9609, 0.1802, 0.858], ["Sc", 0.5754, 0.963, 0.8161], ["N", 0.0829, 0.6437, 0.7141], ["O", 0.2503, 0.3641, 0.8695], ["N", 0.9417, 0.6741, 0.9327], ["O", 0.2726, 0.9472, 0.5873], ["Sc", 0.9036, 0.2227, 0.7312], ["O", 0.3974, 0.6629, 0.5339], ["O", 0.4096, 0.6286, 0.9061], ["O", 0.5841, 0.2504, 0.6496], ["O", 0.9271, 0.8997, 0.6971], ["O", 0.4653, 0.8788, 0.7225], ["O", 0.1059, 0.3257, 0.9357], ["O", 0.6852, 0.0504, 0.9518], ["Sc", 0.2707, 0.7221, 0.9254], ["O", 0.0616, 0.1674, 0.7016], ["O", 0.3226, 0.6291, 0.7261], ["O", 0.7294, 0.3376, 0.502], ["O", 0.4155, 0.0451, 0.8073], ["O", 0.5574, 0.853, 0.5228], ["O", 0.2915, 0.8682, 0.8806], ["O", 0.5759, 0.3059, 0.9528], ["Sc", 0.0644, 0.9919, 0.7241], ["O", 0.4164, 0.4455, 0.6304], ["Sc", 0.8945, 0.7311, 0.5579], ["O", 0.2597, 0.4796, 0.5606], ["O", 0.5248, 0.2757, 0.8154], ["O", 0.878, 0.1522, 0.5265], ["Sc", 0.1691, 0.2387, 0.7486], ["O", 0.6231, 0.5307, 0.5644], ["O", 0.7669, 0.2832, 0.774], ["O", 0.3052, 0.8347, 0.7827], ["N", 0.1625, 0.6053, 0.9666], ["O", 0.798, 0.8215, 0.7668], ["O", 0.1963, 0.0594, 0.7648], ["O", 0.9098, 0.5758, 0.773], ["Sc", 0.1887, 0.7116, 0.763], ["Sc", 0.0813, 0.3095, 0.8423], ["Sc", 0.7702, 0.6381, 0.9093], ["Sc", 0.9144, 0.9974, 0.5601], ["O", 0.0962, 0.3047, 0.5864], ["Sc", 0.2045, 0.5781, 0.6735], ["O", 0.5341, 0.9353, 0.88], ["O", 0.7505, 0.0739, 0.5954], ["O", 0.2465, 0.8531, 0.5077], ["O", 0.197, 0.1218, 0.8536], ["O", 0.0734, 0.0682, 0.5601], ["Sc", 0.3054, 0.3109, 0.5815], ["N", 0.9036, 0.8833, 0.5004], ["O", 0.7652, 0.1433, 0.6922], ["Sc", 0.203, 0.9475, 0.8267], ["Sc", 0.9003, 0.528, 0.6488], ["O", 0.1028, 0.1008, 0.4766], ["O", 0.7324, 0.2457, 0.8686], ["O", 0.255, 0.221, 0.5172], ["N", 0.0431, 0.9175, 0.8628], ["Sc", 0.6304, 0.5181, 0.715], ["Sc", 0.8069, 0.1458, 0.8179], ["Sc", 0.3089, 0.5385, 0.504], ["N", 0.9747, 0.8519, 0.5997], ["Sc", 0.7948, 0.4731, 0.5401], ["Sc", 0.8732, 0.2799, 0.9048], ["Sc", 0.7665, 0.292, 0.6508], ["O", 0.6168, 0.133, 0.4902], ["O", 0.6734, 0.5455, 0.9533], ["Sc", 0.8581, 0.4252, 0.8039], ["O", 0.6893, 0.5185, 0.7784], ["O", 0.7186, 0.4581, 0.6643], ["N", 0.3608, 0.3904, 0.9711], ["Sc", 0.5312, 0.7331, 0.8721], ["N", 0.9498, 0.4261, 0.8653], ["O", 0.5741, 0.7852, 0.8089], ["O", 0.6544, 0.6025, 0.8576], ["Sc", 0.9149, 0.9056, 0.8121], ["Sc", 0.4234, 0.2949, 0.675], ["N", 0.425, 0.5646, 0.8066], ["Sc", 0.6213, 0.7063, 0.5556], ["O", 0.6894, 0.9119, 0.6728], ["Sc", 0.3405, 0.4676, 0.7577], ["Sc", 0.371, 0.9904, 0.914], ["N", 0.4801, 0.2743, 0.563]]}, "definitions": "The barrier for holes is the channel's valence edge less the insulator's, and that for electrons is the insulator's conduction edge less the channel's. By our own rule, the glass's valence edge passes over one filled level for every 20 anions, which in oxides usually puts it 0.2 to 0.7 eV under the highest, and with nitrogen can put it further. Its conduction edge passes over up to as many empty levels that are spread over fewer than ten atoms.", "run_times": ["r²SCAN and HSE06 on the channel's crystal in our DFT code (8 atoms): 46 s on 16 vCPUs (Intel Xeon).", "melt, quench and vibrations of the glass with PET-MAD, 6 runs (111 atoms): 2,150 to 3,052 s each on 4 vCPUs (AMD EPYC).", "r²SCAN relaxation of the glass in our DFT code, 6 runs (111 atoms): 110 to 564 s each on 16 vCPUs (AMD EPYC).", "levels of the glass in our DFT code, once with HSE06 and twice with dielectric-dependent PBE0, 6 runs (111 atoms): 247 to 531 s each on 16 vCPUs (AMD EPYC).", "melt and quench of the insulator on the channel with PET-MAD, 10 runs (236 atoms): 673 to 1,455 s each on 16 vCPUs (AMD EPYC, Intel Xeon).", "r²SCAN relaxation of the stack in our DFT code, 10 runs (236 atoms): 193 to 364 s each on 16 vCPUs (AMD EPYC)."]}